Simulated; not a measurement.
{"property": "capture of carriers at a defect's level", "host": "monoclinic HfO₂", "formula": "HfO2", "space_group": "P2_1/c", "defect": "F on a site of O next to an interstitial H", "symbol": "F_O–H_i", "level": "(-1/-2)", "lies_on": "site 1 of O's 2 kinds (4 Hf at a mean 2.20 Å in the crystal)", "method": "Every value is calculated by DFT, and not measured, in our plane-wave PAW DFT code. Each is under its method's name: the screened hybrid HSE06; DD-r²SCAN, which is r²SCAN with a share of 1/ε∞ = 0.22 of unscreened exact exchange; the middle-range hybrid HISS; or plain r²SCAN, whose gap is too narrow. The cell has 144 sites, on r²SCAN's lattice, with one mean-value k-point and smooth cutoffs centred on 510 eV (HSE06 and HISS) and 570 eV (DD-r²SCAN and r²SCAN). Each charge's start came from a search of many sites, shapes and spins in r²SCAN and HSE06, on an earlier build. HSE06 relaxed those starts. To find two states that a downhill path joins, one charge's structure is then given the other charge and relaxed. Each method relaxed both states at those spins, and followed each along the line through the minima, with closed shells kept unpolarised. Lower electronic states were searched for at both minima's structures, and not at the other points. The points take a looser SCF tolerance than the default, which moved a test's energy by under 0.2 meV. Where the carrier leaves its orbital on the defect, the difference of the two curves is extended as a straight line. Levels have Kumagai and Oba's correction (Phys. Rev. B 89, 195205), and count from that method's own band edges. The ions beyond the cell are added, as a second vibration that a point charge displaces, to the relaxation energies, Huang–Rhys factors, light, barriers and cross-sections. Cross-sections follow Alkauskas, Yan and Van de Walle (Phys. Rev. B 90, 075202), on each method's anharmonic curves. All take HSE06's electron–phonon coupling with the bands within 26 meV of the edge, uncorrected for the cell's charge, and a point charge's Sommerfeld factor at HSE06's harmonic mean mass. That analysis is by our own code. There is no spin–orbit coupling, dispersion term, vibrational entropy or narrowing of the gap by vibrations.", "lab_check": {"result": "This kind missed most of the marks that were set before it was compared with measurements. Only its levels passed. The figures are HSE06's, mostly for Si, Ge and GaN, and no gate oxide or silicon nitride was checked.", "levels": "Passed in HSE06 and DD-r²SCAN, and missed in the other two. 55 of 57 were found, and missed by 0.13 eV on average (10% of the gap), and by up to 0.67. DD-r²SCAN's missed by 0.13, HISS's by 0.18 and r²SCAN's by 0.28. Differences within a host missed by 0.14 eV, which is 90% of their mean size, though those over 0.2 eV had the right sign in 93% of pairs. The only three in oxides (Ga₂O₃ and ZnO) were all about 0.4 eV too shallow (34 to 71% of their depth). HSE06's gaps of GaN and AlN are 8% too narrow, and the other hybrids' 5 to 16% too wide. Oxides' gaps may be further off.", "relaxation_energies": "Missed. 20 were too large by 0.17 eV on average (53% of the measured mean), as an offset and not a factor, and the other hybrids' were larger still. In GaN about 0.07 eV of that comes from how the measured ones are defined. Changes within a host were good to 28%, and those over 0.1 eV had the right sign in 96% of pairs. Ten phonon energies were 37% too low, largely as they leave out the ions beyond the cell.", "light": "Missed. All 16 energies were too low, by 0.45 eV on average (17%; DD-r²SCAN's missed by 12% and HISS's by 11%) and by up to 1.3 in ZnO, though changes over 0.2 eV within a host all had the right sign. Ten widths in GaN were within 11% on average, but their order was unreliable.", "cross_sections": "Missed badly. 30 of 44 got a value. The 16 that release under three times their relaxation energy were off by a median factor of 10, and by up to 10⁵. The other 14 were off by a median factor of about 6,000, and by up to 10¹⁰ or more, nearly all too low, as were all 7 at attractive centres.", "barriers": "Missed. The cross-sections' own had a value for only 11, which missed by 0.02 eV on average, or as much as their size. Of the 16 classical barriers on the curves, 8 were under 0.1 eV, and the rest were 0.12 to 2.3 eV. So a high barrier or a small cross-section here doesn't show that the real capture is slow."}, "known_error": "A random sample, of 69 levels of 25 defects, was repeated in HSE06 in a cell about twice as large, at one k-point. In gaps over 2 eV the levels moved by 0.3% of the gap on average, the relaxation energies by 1.5% of their mean and the barriers by 5% of theirs. In narrower gaps those were 1.3%, 7% and 27%, the last mostly in a few cases. Cross-sections typically moved under twofold, but at worst by over 10⁵ (in Ge). By the later, fuller set of those repeats, about one in nine distances between the minima, and one in seven Huang–Rhys factors, moved by 10% or more. Searching 26 crossings in all coordinates changed their barriers by about 20% of their mean, and lowered 5 by over 0.1 eV. In a small cell, VASP's HSE06 repeated 172 sums of the two relaxation energies to 0.3% of their mean in the wider gaps, and to 0.5% in the narrower. In one more it ended in another electronic state, and was 55% higher. A barrier that rests on an extended curve is rough. Searching 61 defects again, with three times the random moves, found a lower state at 7 of their 183 stable charges (4%).", "definitions": "Q is the mass-weighted distance along the straight line from the higher charge's minimum (x = 0) to the lower's (x = 1). A charge's relaxation energy is its energy at the other's structure above its own minimum. Its phonon energy is from the cell's curvature along Q about that minimum, and its Huang–Rhys factor counts the phonons in its relaxation. A barrier on the curves is the least classical energy at which the two states meet, with the carrier at its band's edge. Tunnelling or a crossing off the line can make a real activation energy far lower, and a repulsive centre's field adds to it. Marcus's is (released − λ)²/4λ, for the mean relaxation energy λ, where the two are within twofold. A capture is inverted if it releases more than the final charge's relaxation energy. Light's energies are vertical ones, between the level and that band's edge. They're given where they lie in the gap and both charges keep the carrier on the defect, and don't show that it glows. A width is at half height, for a Gaussian. It takes one vibration along the line for all those in the cell, and so is narrower than they would give wherever soft and stiff ones both take part. A cross-section is for direct capture by many phonons alone, into one final structure, and is the coefficient over √(3kT/m), with the density-of-states mass. It leaves out capture through excited or hydrogen-like states, other vibrations, Auger capture and light, so a real one can be far larger. The carrier is taken to be in its band, though many oxides trap holes by themselves. A host's atom between the sites, with an empty site beside it, has sometimes just swung aside by about 1 Å, with its bonds whole. A small v is a vacancy.", "notes_with_values_in_HSE06_unless_they_name_another_method": ["In this host HSE06 traps a hole with no defect, about 0.11 eV from its band's edge. So a defect binds one only by as much as its level is deeper than that.", "Some of these results are doubtful; see the notes after them."], "band_gap_eV": {"HSE06": 5.72, "DD-r²SCAN": 6.58, "HISS": 6.58, "r²SCAN": 4.59}, "level_above_valence_band_eV": {"HSE06": 5.25, "DD-r²SCAN": 5.78, "HISS": 5.98, "r²SCAN": 4.44}, "distance_between_the_minima_u½Å": {"HSE06": 2.86, "DD-r²SCAN": 2.9, "HISS": 2.98, "r²SCAN": 2.68}, "longest_move_of_an_atom_Å": {"HSE06": 0.22, "DD-r²SCAN": 0.21, "HISS": 0.22, "r²SCAN": 0.2}, "part_of_each_relaxation_energy_from_ions_beyond_the_cell_eV": 0.28, "states": [{"charge": -1, "net_spin_μB": 1, "structure_in_HSE06": "One F lies between the sites, with 3 Hf at 2.08 to 2.40 Å, 1 H at 2.17 Å and 5 O at 2.38 to 2.61 Å. One H lies between the sites, with 3 Hf at 1.93 to 2.07 Å, 1 F at 2.17 Å and 3 O at 2.17 to 2.30 Å. A 4-fold site of O is empty, 1.20 Å from the F and 1.32 Å from the H. Those two atoms are 2.17 Å apart.", "relaxation_energy_eV": {"HSE06": 0.97, "DD-r²SCAN": 1.0, "HISS": 1.06, "r²SCAN": 0.85}, "phonon_energy_meV": {"HSE06": 25, "DD-r²SCAN": 26, "HISS": 26, "r²SCAN": 24}, "Huang_Rhys_factor": {"HSE06": 30.0, "DD-r²SCAN": 31.0, "HISS": 33.0, "r²SCAN": 27.0}}, {"charge": -2, "net_spin_μB": 0, "structure_in_HSE06": "One F lies between the sites, with 3 Hf at 2.08 to 2.35 Å, 1 H at 2.29 Å and 6 O at 2.40 to 2.68 Å. One H lies between the sites, with 3 Hf at 1.93 to 2.02 Å, 3 O at 2.16 to 2.31 Å and 1 F at 2.29 Å. A 4-fold site of O is empty, 1.39 Å from the F and 1.36 Å from the H. Those two atoms are 2.29 Å apart.", "relaxation_is_a_rough_one_from_an_extended_curve_in": "r²SCAN", "relaxation_energy_eV": {"HSE06": 0.83, "DD-r²SCAN": 0.89, "HISS": 0.93, "r²SCAN": 0.7}, "phonon_energy_meV": {"HSE06": 26, "DD-r²SCAN": 27, "HISS": 27, "r²SCAN": 25}, "Huang_Rhys_factor": {"HSE06": 24.0, "DD-r²SCAN": 26.0, "HISS": 27.0, "r²SCAN": 20.0}}], "electron_capture": {"reaction": "F_O–H_i(-1) + e⁻ → F_O–H_i(-2)", "centre": "repulsive", "energy_released_eV": {"HSE06": 0.47, "DD-r²SCAN": 0.8, "HISS": 0.6, "r²SCAN": 0.15}, "barrier_on_the_curves_eV": {"HSE06": 0.05, "DD-r²SCAN": 0.0, "HISS": 0.04}, "Marcus's_barrier_eV": {"HSE06": 0.05, "DD-r²SCAN": 0.01, "HISS": 0.04, "r²SCAN": 0.13}, "absorbed_light_that_frees_the_carrier_eV": {"HSE06": 1.44, "DD-r²SCAN": 1.8, "HISS": 1.66, "r²SCAN": 1.0}, "direct_multiphonon_cross_section_at_300_K_cm²": {"HSE06": 1.6e-16, "DD-r²SCAN": 8.3e-16, "HISS": 2.4e-16, "r²SCAN": 6.2e-18}, "its_range_among_the_hybrids_in_decades": 0.7, "in_HSE06": {"coupling_eV_per_u½Å": 0.063, "coupling_taken_at": "F_O–H_i(-2)", "Sommerfeld_factor_at_300_K": 0.009, "coefficient_at_300_K_cm³_per_s": 1.5e-09, "cross_section_cm²": {"150 K": 3.1e-17, "450 K": 3.5e-16}, "its_activation_energy_near_300_K_eV": 0.05}}, "hole_capture": {"reaction": "F_O–H_i(-2) + h⁺ → F_O–H_i(-1)", "centre": "attractive", "energy_released_eV": {"HSE06": 5.25, "DD-r²SCAN": 5.78, "HISS": 5.98, "r²SCAN": 4.44}, "barrier_on_the_curves_eV": {"HSE06": "over 2.5", "DD-r²SCAN": "over 2.5", "HISS": "over 2.5", "r²SCAN": "over 2.5"}, "Marcus's_barrier_eV": {"HSE06": "over 2.5", "DD-r²SCAN": "over 2.5", "HISS": "over 2.5", "r²SCAN": "over 2.5"}, "emitted_light_eV": {"HSE06": 4.28, "DD-r²SCAN": 4.78, "HISS": 4.92, "r²SCAN": 3.59}, "its_width_at_0_K_eV": {"HSE06": 0.49, "DD-r²SCAN": 0.49, "HISS": 0.5, "r²SCAN": 0.47}, "doubts_on_the_cross_section": "In HSE06 the capture releases over three times its relaxation energy, where one vibration gives far too little, and other routes usually take over. An attractive centre often captures much faster through its hydrogen-like states.", "direct_multiphonon_cross_section_at_300_K_cm²": {"HSE06": "under 1e-24", "DD-r²SCAN": "under 1e-24", "HISS": "under 1e-24", "r²SCAN": "under 1e-24"}, "in_HSE06": {"coupling_eV_per_u½Å": 0.0098, "coupling_taken_at": "F_O–H_i(-1)", "Sommerfeld_factor_at_300_K": 30.0}}, "agreement_between_methods": {"the_level_lies": {"in the gap's upper half": "HSE06, DD-r²SCAN, HISS and r²SCAN"}, "the_lower_barrier_on_the_curves_is": {"the electron's": "HSE06, DD-r²SCAN, HISS and r²SCAN"}, "the_electron's_capture_is": {"not inverted": "HSE06, DD-r²SCAN, HISS and r²SCAN"}, "the_hole's_capture_is": {"inverted": "HSE06, DD-r²SCAN, HISS and r²SCAN"}, "range_of_λ_among_the_hybrids_as_percent_of_its_mean": 10}, "atoms_in_HSE06": {"orbital_that_takes_the_carrier": "By Löwdin's projections at x = 0.5 and one k-point, which can make like atoms differ, it has 30% on Hf1 (mostly d), 24% on Hf4 (mostly d) and 15% on Hf3 (mostly d), and 5% on the half of the atoms that is furthest from the defect.", "bonds_and_near_distances_that_change_most_Å_from_-1_to_-2": ["Hf1–Hf4 3.46 → 3.30", "O10–Hf3 2.058 → 2.150", "Hf4–O11 2.057 → 2.141", "Hf4–F1 2.264 → 2.348", "Hf3–F1 2.398 → 2.317", "O9–Hf3 2.275 → 2.337", "Hf1–O3 2.083 → 2.143"], "columns": "atom | place at x = 0, in Å from the defect's middle | move to x = 1, in Å | moments at x = 0 and 1, in μB | Bader charges likewise", "nearest_atoms": ["F1 | -0.97 -0.17 0.45 | -0.07 -0.19 0.08 | 0.05 0.00 | -0.84 -0.83", "H1 | 1.00 -0.26 -0.46 | 0.01 -0.06 -0.03 | 0.02 0.00 | -0.58 -0.59", "Hf1 | 1.56 1.53 -0.92 | -0.05 -0.01 0.07 | 0.31 0.00 | 2.45 2.26", "Hf2 | -0.64 -1.07 -1.40 | 0.01 0.01 0.02 | 0.03 0.00 | 2.74 2.72", "Hf3 | 1.10 -0.62 1.57 | -0.06 0.07 -0.05 | 0.09 0.00 | 2.70 2.54", "O1 | 0.47 -2.23 0.27 | 0.02 -0.04 0.00 | 0.00 0.00 | -1.39 -1.39", "Hf4 | -1.12 1.96 1.22 | 0.06 -0.06 -0.03 | 0.24 0.00 | 2.60 2.35", "O2 | 2.31 0.93 0.96 | 0.14 -0.09 -0.06 | 0.03 0.00 | -1.37 -1.36", "O3 | 2.84 0.13 -1.78 | 0.00 -0.01 0.00 | 0.01 0.00 | -1.35 -1.35", "O4 | 0.39 0.51 -2.58 | -0.01 0.00 0.01 | 0.01 0.00 | -1.42 -1.42", "O5 | -0.44 0.52 2.67 | -0.06 -0.01 0.04 | 0.01 0.00 | -1.41 -1.41", "O6 | -2.99 1.04 1.03 | 0.02 -0.02 -0.01 | 0.00 0.00 | -1.35 -1.35", "O7 | -2.40 0.04 -1.69 | 0.01 0.00 0.01 | 0.00 0.00 | -1.36 -1.36", "O8 | -2.35 -1.76 1.99 | -0.06 -0.07 0.05 | 0.00 0.00 | -1.35 -1.35", "O9 | 0.01 -2.16 2.84 | -0.03 0.00 0.00 | 0.00 0.00 | -1.41 -1.41", "O10 | 2.82 -1.69 1.90 | 0.00 0.00 -0.01 | 0.00 0.00 | -1.36 -1.36", "O11 | -2.24 3.54 1.90 | 0.03 0.02 -0.02 | 0.01 0.00 | -1.36 -1.37"]}, "curves_in_HSE06": {"columns": "x | Q in u½Å | the cell's energy in eV above its own minimum, of F_O–H_i(-1) | of F_O–H_i(-2). Brackets mark a point that the curve leaves out, as one charge's electrons are changing their state there or before it, and a dash one that wasn't obtained.", "points": ["-2.67 | -7.64 | (3.010) | –", "-1.83 | -5.23 | (1.240) | –", "-1.02 | -2.91 | 0.540 | (1.356)", "-0.46 | -1.32 | 0.128 | (0.975)", "0.00 | 0.00 | 0.000 | 0.545", "0.25 | 0.72 | 0.040 | 0.328", "0.50 | 1.43 | 0.165 | 0.154", "0.75 | 2.15 | 0.378 | 0.040", "1.00 | 2.86 | 0.684 | 0.000", "1.47 | 4.21 | 1.523 | 0.158", "1.91 | 5.47 | 2.630 | 0.616", "2.35 | 6.73 | 4.068 | 1.413", "2.80 | 8.02 | 5.898 | 2.611"]}, "repeats": {"HSE06_in_96_sites_at_one_k_point": {"level_above_valence_band_eV": 5.22, "distance_u½Å": 2.86, "relaxation_energies_eV": [0.98, 0.86], "barriers_eV": {"electron": 0.05, "hole": "over 2.5"}, "sum_of_that_cell's_own_two_relaxation_energies_at_those_structures_eV": {"HSE06 in our DFT code": 1.193, "HSE06 in VASP 6.6.1, at 600 eV": 1.19}}}, "host_crystal": {"primitive_cell_Å": ["5.1136 0.0000 -0.0068", "0.0000 5.1816 0.0000", "-0.8647 0.0000 5.2237"], "supercell_matrix": [[-1, 2, -1], [1, 2, 1], [2, -1, -1]], "nearest_image_Å": 12.4, "means_over_directions_in_r²SCAN": {"optical_permittivity": 4.55, "static_permittivity": 17.6, "mean_longitudinal_optical_phonon_meV": 83}, "masses_of_one_band_and_valley_in_HSE06": {"electron": {"density_of_states": 1.6, "harmonic_mean": 1.3}, "hole": {"density_of_states": 3.1, "harmonic_mean": 2.7}}}, "notes_on_the_results": {"notes_with_values_in_HSE06_unless_they_name_another_method": ["This F_O–H_i(-1) lies 0.18 eV above the lowest that was found at that charge, which lies on site 2 of O's 2 kinds (3 Hf at a mean 2.08 Å in the crystal). The level between the two charges' lowest states, which needs a change of site, is at 5.43 eV from the valence band's edge.", "In F_O–H_i(-1), F has left its site.", "F_O–H_i(-1) is never the lowest charge (a negative U), by at least 0.11 eV: 0 and -2 are equal at 5.54 eV from the valence band's edge, though their lowest states and its own aren't all on one kind of site.", "In F_O–H_i(-2), F has left its site."]}, "run_times": ["HSE06 relaxation and search for lower electronic states in our DFT code, 4 runs (145 atoms): 42 to 48 s each on one H200.", "HSE06 in our DFT code: both charges' relaxations, the points of both curves, and the searches for lower electronic states, 2 runs (97 to 145 atoms): 137 to 240 s each on one H200.", "HSE06 relaxation of the perfect supercell, and band edges in the primitive cell, in our DFT code, 2 runs (96 to 144 atoms): 12 to 19 s each on one H200.", "HSE06 electron–phonon couplings with the band edges in our DFT code (145 atoms): 168 s on one H200.", "DD-r²SCAN in our DFT code: both charges' relaxations, the points of both curves, and the searches for lower electronic states (145 atoms): 350 s on one H200.", "DD-r²SCAN relaxation of the perfect supercell, and band edges in the primitive cell, in our DFT code (144 atoms): 26 s on one H200.", "HISS in our DFT code: both charges' relaxations, the points of both curves, and the searches for lower electronic states (145 atoms): 341 s on one H200.", "HISS relaxation of the perfect supercell, and band edges in the primitive cell, in our DFT code (144 atoms): 49 s on one H200.", "r²SCAN in our DFT code: both charges' relaxations, the points of both curves, and the searches for lower electronic states (145 atoms): 871 s on 32 vCPUs (AMD EPYC).", "r²SCAN relaxation of the perfect supercell, and band edges in the primitive cell, in our DFT code (144 atoms): 21 s on 32 vCPUs (AMD EPYC)."]}